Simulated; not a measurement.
{"film": "amorphous InGaZnO₄ of low density (5.53 g/cm³)", "defect": "one added H", "method": "Plane-wave PAW DFT in VASP 6.6.1, with the potentials In_d, Ga_d_GW, Zn, O and H, at 450 eV, in a periodic amorphous cell of about 72 metal atoms, made self-consistent at the one k-point (¼, ¼, ¼). Each run begins with a rough one in PBEsol, which in a charged cell gives a BRMIX warning, as it starts from neutral atoms. Every run is a single point at a structure that r²SCAN relaxed in our DFT code, in a cell that a learned potential had quenched. A defect's structure is a minimum from a search about one site. It needn't be the lowest there, nor its charge the stable one. The cell has one defect for about 100 O, and a uniform background cancels any charge. Its O are matched to the perfect film's by the least movement, which also names any vacant site, and a distance from the defect is from the nearest of that site and its H. The O K edge is the absorption of X-rays by one O's 1s electron, in the dipole approximation, as the mean of three polarisations. The cell is made self-consistent, without spin, with a whole 1s electron or half of one taken from that O and from the cell, in the meta-GGA r²SCAN or LAK. With that density held, the empty levels are found at four special k-points. A line's energy is its level, plus the cost in total energy of the whole hole in the same functional, plus one constant for each method, which puts crystalline ZnO's highest peak at 537.6 eV, the median of seven published spectra, which span 1.1 eV. Lines are Gaussians, 1 eV wide at half height, and there are no vibrations or excitations of a second electron. Everything is for 528 to 548 eV. The edge is where the cross-section first reaches 0.25 Mb, the mean energy is weighted by it, and a peak is a maximum that stands out by 3% of the highest. An initial-state shift is the depth of r²SCAN's 1s level with no hole, less the mean in the perfect cell. For that, the levels of the half of the atoms that lie furthest from the defect are aligned with the perfect cell's. The O is the hydroxyl's, or at a vacancy the one within 4 Å whose level the vacancy changes most, up or down. It's compared with the O at the same site of the perfect film. A film's spectrum would be the mean over all its O. The initial-state shifts aren't corrected for the charged defect's periodic images or background. In, Ga and Zn count as bonded to O within 2.65, 2.35 and 2.5 Å, and to H within 2.45, 2.2 and 2.25, and H to O within 1.3.", "film's_making": "The film is modelled by 8 cubic, periodic and stoichiometric cells of 168 atoms, with no surface and no hydrogen of their own. A learned potential cooled each from a melt, at 10 K/ps from 1,900 to 700 K, in a swollen box that it then released, which left it less dense, with wider voids. r²SCAN relaxed the cells to zero pressure, though a cube keeps a shear stress of about 1 GPa, and aged them: it put a vacancy (neutral, and +2) or a proton at each O, or a hydride beside each metal atom, relaxed, undid that and relaxed again, and kept any form that was over 0.04 eV lower with no O–O or metal–metal bond. A wider search can still find lower ones. A sputtered or ALD film isn't made so, and its structure may differ.", "known_errors": "At three sites in r²SCAN with a whole hole, a 3×3×3 mesh in place of the four k-points changed the cross-section by 1% on average, and moved the edge and peaks by at most 0.1 eV, though a faint peak can come or go. No larger cell was tried, and no second code has repeated a spectrum.", "lab_check": "Six measured peaks of crystalline β-Ga₂O₃, In₂O₃ and Mg(OH)₂ were compared with our nearest ones. On the scale that we had fixed beforehand, from the highest peaks of ZnO and MgO, r²SCAN's with a whole hole were 1.0 eV off on average, or 30% of the peaks' spacing, which misses our bar of 15%. That matched different peaks of MgO, so after seeing the spectra we set the scale here on ZnO alone. On it the miss is 0.5 eV (15%) with a whole hole in either functional, which is no fresh test. Half a hole does as well on the oxides, but gives no separate first peak in the hydroxide. The heights weren't checked, and we found no measured spectrum of a film like these or of a defect.", "series": "O K edges: added H atoms in amorphous InGaZnO₄ of low density (5.53 g/cm³)", "cell": {"name": "cell 7, site 120", "atoms_with_no_defect": "In24 Ga24 Zn24 O96", "side_Å": 13.14, "film's_density_g/cm³": 5.53}, "charge": "+1", "hydrogen_is": "a hydroxyl", "atoms_within_4_Å_of_the_defect_or_described_below,_by_their_numbers_in_this_cell,_xyz_in_Å": "H 168: 0.00 0.00 0.00; O 150: -0.01 0.58 0.78; O 121: 0.52 0.61 -1.83; Zn 52: 1.32 1.82 -0.29; Zn 69: -1.92 0.90 1.05; O 100: -1.17 -1.82 -1.30; In 23: 1.10 -0.84 2.14; O 135: 2.24 -1.17 0.41; Ga 24: -0.37 -0.83 -2.59; O 84: -0.39 -2.21 1.70; O 161: -3.10 0.17 -0.39; O 78: 3.03 1.47 0.51; Ga 30: -2.92 -1.60 -0.77; In 22: -0.68 -3.48 0.03; O 116: 0.26 3.59 -0.02; Ga 27: 2.47 -2.73 -0.53; O 162: 0.25 0.51 3.68; O 92: -2.67 -0.08 2.61; Ga 39: 1.56 1.35 -3.15; O 148: -2.68 2.83 0.09; O 107: -1.67 2.61 2.38; O 114: 1.06 -3.62 -1.23; O 125: -1.82 -0.02 -3.53", "O": "atom 150", "is": "a hydroxyl's O", "neighbours_(and_how_many_O_each_metal_has)": "Zn at 1.96 Å (5 O), Zn at 2.11 Å (5 O), In at 2.26 Å (5 O); H at 0.974 Å", "from_the_defect_Å": 0.97, "in_the_perfect_film": "Zn at 1.91 Å (5 O), Zn at 1.95 Å (5 O), In at 2.19 Å (6 O), In at 2.49 Å (5 O)", "moved_from_there_Å": 0.73, "initial-state_shift_in_r²SCAN_eV": 0.89, "of_which_the_change_from_the_perfect_film_eV": 1.29, "absorption_in_the_perfect_film": {"cross-section_in_Mb_at_every_0.5_eV_from_528_eV": {"r²SCAN, whole hole": "0.00 0.00 0.00 0.00 0.00 0.02 0.07 0.22 0.51 0.78 0.85 0.76 0.73 0.82 0.79 0.71 0.67 0.66 0.74 0.76 0.75 0.76 0.70 0.57 0.49 0.45 0.47 0.51 0.48 0.44 0.39 0.35 0.33 0.36 0.36 0.35 0.34 0.34 0.37 0.39 0.37", "r²SCAN, half a hole": "0.00 0.00 0.00 0.00 0.02 0.06 0.14 0.30 0.53 0.71 0.74 0.76 0.85 0.89 0.86 0.83 0.74 0.74 0.85 0.89 0.96 0.99 0.88 0.72 0.58 0.56 0.61 0.65 0.62 0.56 0.49 0.42 0.42 0.43 0.41 0.39 0.38 0.40 0.44 0.44 0.42", "LAK, whole hole": "0.00 0.00 0.00 0.00 0.01 0.03 0.09 0.26 0.56 0.81 0.84 0.73 0.73 0.80 0.76 0.69 0.63 0.63 0.71 0.73 0.72 0.72 0.65 0.54 0.48 0.45 0.46 0.48 0.46 0.42 0.39 0.35 0.34 0.37 0.37 0.34 0.33 0.33 0.36 0.37 0.35"}, "peaks_in_eV_(and_Mb)": {"r²SCAN, whole hole": "532.9 (0.85), 534.6 (0.83), 537.3 (0.77), 541.5 (0.51), 544.8 (0.37)", "r²SCAN, half a hole": "534.4 (0.89), 538.4 (1.00), 541.5 (0.65), 547.2 (0.45)", "LAK, whole hole": "532.8 (0.85), 534.5 (0.80), 537.3 (0.74), 541.5 (0.48), 544.7 (0.37)"}, "edge_eV": {"r²SCAN, whole hole": 531.56, "r²SCAN, half a hole": 531.38, "LAK, whole hole": 531.48}, "mean_energy_eV": {"r²SCAN, whole hole": 538.47, "r²SCAN, half a hole": 538.65, "LAK, whole hole": 538.41}}, "absorption_with_the_defect": {"cross-section_in_Mb_at_every_0.5_eV_from_528_eV": {"r²SCAN, whole hole": "0.00 0.00 0.00 0.00 0.00 0.00 0.00 0.00 0.00 0.01 0.05 0.14 0.33 0.55 0.77 0.93 1.21 1.68 1.78 1.26 0.81 0.70 0.81 0.88 0.81 0.75 0.67 0.53 0.49 0.49 0.45 0.42 0.40 0.36 0.33 0.33 0.35 0.36 0.36 0.36 0.33", "r²SCAN, half a hole": "0.00 0.00 0.00 0.00 0.00 0.00 0.00 0.00 0.01 0.03 0.08 0.17 0.28 0.37 0.46 0.55 0.72 0.96 1.26 1.41 1.16 0.95 1.14 1.28 1.23 1.13 0.92 0.75 0.72 0.70 0.64 0.60 0.52 0.44 0.41 0.41 0.42 0.43 0.43 0.39 0.36", "LAK, whole hole": "0.00 0.00 0.00 0.00 0.00 0.00 0.00 0.00 0.00 0.01 0.05 0.14 0.32 0.57 0.81 0.99 1.28 1.68 1.72 1.19 0.77 0.66 0.72 0.82 0.78 0.72 0.67 0.54 0.48 0.48 0.44 0.40 0.40 0.37 0.34 0.33 0.35 0.36 0.37 0.35 0.32"}, "peaks_in_eV_(and_Mb)": {"r²SCAN, whole hole": "536.8 (1.83), 539.4 (0.89)", "r²SCAN, half a hole": "537.4 (1.42), 539.5 (1.28)", "LAK, whole hole": "536.8 (1.79), 539.6 (0.82)"}, "edge_eV": {"r²SCAN, whole hole": 533.81, "r²SCAN, half a hole": 533.86, "LAK, whole hole": 533.83}, "mean_energy_eV": {"r²SCAN, whole hole": 539.35, "r²SCAN, half a hole": 540.07, "LAK, whole hole": 539.32}}, "change_from_the_perfect_film_eV": {"edge": {"r²SCAN, whole hole": 2.25, "r²SCAN, half a hole": 2.48, "LAK, whole hole": 2.35}, "mean energy": {"r²SCAN, whole hole": 0.88, "r²SCAN, half a hole": 1.41, "LAK, whole hole": 0.91}}, "run_times": ["r²SCAN ground state, with core levels and field gradients, in VASP, 2 runs (168 to 169 atoms): 681 to 738 s each on 16 vCPUs (Intel Xeon).", "r²SCAN single point with a core hole, and its absorption at that density, in VASP, 2 runs (168 to 169 atoms): 2,811 to 3,170 s each on 16 vCPUs (AMD EPYC).", "r²SCAN single point with half a core hole, and its absorption at that density, in VASP, 2 runs (168 to 169 atoms): 2,343 to 4,697 s each on 16 vCPUs (AMD EPYC, Intel Xeon).", "LAK single point with a core hole, and its absorption at that density, in VASP, 2 runs (168 to 169 atoms): 2,389 to 4,404 s each on 16 vCPUs (AMD EPYC, Intel Xeon).", "LAK ground state, with core levels and field gradients, in VASP, 2 runs (168 to 169 atoms): 753 to 1,025 s each on 16 vCPUs (AMD EPYC, Intel Xeon)."]}